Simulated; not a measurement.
{"formula": "BaSrMo2O8", "space_group": "I-4m2", "property": "dielectric response", "method": {"name": "r²SCAN perturbation theory, at 0 K", "program": "dft", "known_error": "In our tests against measurements, in r²SCAN, electronic permittivities under 5, in transition metals' compounds, were typically 10% off (4 crystals), and static ones under 20 were 4% off (85, mostly measured at room temperature)."}, "notes": ["The indices and the reflectance, at normal incidence, hold well below the gap and above the vibrations, and the polarisability is by Clausius and Mossotti's relation. A single permittivity is a mean over directions, and the single index and the reflectance follow from the mean electronic permittivity. The principal indices are listed lowest first, and the birefringence is their spread.", "Tensors have x along a and y in the plane of a and b, and a Born tensor is that of the atom at its site's listed position, with a row for each direction of the field. An element's sites are numbered in the structure's order.", "The listed frequencies are harmonic, at Γ and transverse, with each degenerate set given once. Stability away from Γ wasn't calculated.", "The static permittivity is for a cell that keeps its shape, so it leaves out any part from a piezoelectric strain.", "The remaining notes are on the crystal's structure and ground state.", "In a wide-gap oxide of Ti, V, Nb, Ta, Mo or W, the gap in r²SCAN is typically 0 to 15% below the measured edge of absorption, by our tests."], "values": {"static_permittivity": 7.33, "electronic_permittivity": 3.01, "ionic_permittivity": 4.32, "refractive_index": 1.73, "principal_refractive_indices": [1.699, 1.699, 1.802], "birefringence": 0.104, "reflectance_below_the_gap": 0.072, "electronic_polarisability_Å3_per_formula_unit": 20.6, "static_permittivity_tensor": [[6.49, 0, 0], [0, 6.49, 0], [0, 0, 9.01]], "electronic_permittivity_tensor": [[2.89, 0, 0], [0, 2.89, 0], [0, 0, 3.25]], "born_charges_e": [{"site": "Ba", "mean": 2.98, "tensor": [[2.8, 0, 0], [0, 2.8, 0], [0, 0, 3.32]]}, {"site": "Sr", "mean": 2.83, "tensor": [[2.62, 0, 0], [0, 2.62, 0], [0, 0, 3.23]]}, {"site": "Mo1", "mean": 3.55, "tensor": [[3.35, 0, 0], [0, 3.35, 0], [0, 0, 3.97]]}, {"site": "Mo2", "mean": 3.73, "tensor": [[3.47, 0, 0], [0, 3.47, 0], [0, 0, 4.24]]}, {"site": "O1", "mean": -1.61, "tensor": [[-2.31, 0, -0.94], [0, -0.67, 0], [-0.98, 0, -1.86]]}, {"site": "O2", "mean": -1.66, "tensor": [[-2.47, 0, -1.1], [0, -0.68, 0], [-1.1, 0, -1.83]]}], "infrared_active_frequencies_cm-1": [73, 90, 92, 124, 133, 165, 170, 188, 286, 336, 349, 392, 820, 826, 846, 846], "permittivity_that_each_adds": [0.05, 0.01, 0.03, 1.46, 0.88, 0.09, 0.73, 0.23, 0.11, 0.01, 0.07, 0.0, 0.06, 0.37, 0.05, 0.18], "other_optical_frequencies_cm-1": [47, 125, 275, 320, 330, 370, 914, 938], "highest_polar_longitudinal_frequency_cm-1": 933}, "measured": ["Measured on BaSr(MoO4)2 (alloy, I41/a): highest zone-centre phonon 892 cm⁻¹ (FT-Raman).", "Measured on BaSr(MoO4)2 (alloy, I41/a): static permittivity 10.58 (95% dense, 295 K, dielectric measurement at 5 MHz)."], "structure": {"cell": {"a": 7.859, "c": 6.988}, "sites": [["Ba", "2a", 0, 0, 0], ["Sr", "2c", 0, 0.5, 0.25], ["Mo", "2b", 0, 0, 0.5], ["Mo", "2d", 0, 0.5, 0.75], ["O", "8i", 0.18, 0, 0.6526], ["O", "8i", 0.3255, 0, 0.0907]], "relaxed_in": "r²SCAN", "starting_structure": "a calculated one from the Alexandria database"}, "ground_state": {"method": "r²SCAN", "program": "dft", "energy_above_hull_meV_per_atom": 50, "magnetic_order": "none"}, "notes_on_the_results": {"notes": ["Of the 4.32 that the ions add to the mean permittivity, 1.46 comes from the vibration at 124 cm⁻¹ (kinetic energy 61% Sr, 20% Mo and 16% O), 0.88 from that at 133 cm⁻¹ (62% Sr, 21% O and 16% Mo) and 0.73 from that at 170 cm⁻¹ (47% Ba, 26% Mo and 26% O). The polar vibrations' mean frequency, weighted by what each adds and taken over inverse squares, is 152 cm⁻¹. That leaves out those under 124 cm⁻¹, which together add only 0.08.", "The lowest optical vibration's kinetic energy is 100% O, and the highest one's 100% O."]}, "run_times": {"this_property": ["r²SCAN DFPT Γ-point phonons, permittivity and Born charges with their ground state (12 atoms, 45 k-points, further k-points of its own for the field's response): 28 s on 16 vCPUs (AMD EPYC)."]}}